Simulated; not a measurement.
{"formula": "TiO2", "space_group": "P2_1/c", "property": "point defect", "of": {"defect": "interstitial O"}, "method": {"name": "HSE06 supercell at one k-point, with the atoms held where r²SCAN left them after a search in PBEsol, and corrected for its size", "program": "VASP 6.6.1, with our DFT code for the band gap and the permittivities, and pydefect 0.10.1 for the correction"}, "notes": ["Charges from +2 to −2 were calculated, in a supercell of 96 atoms whose images lie 10.1 Å apart. There, at one mean-value k-point, away from Γ, VASP relaxed 19 defect structures with PBEsol, and then, with r²SCAN, the best at each charge that the defect held. A relaxation stops, often at its first step in the second functional, once it is predicted to gain under 4 meV more in the first or 8 meV in the second, and that gain is counted. One that runs out of steps may have up to 50 meV left. The size correction (after Kumagai and Oba) uses a static permittivity of 21 to 30 by axis.", "VASP then ran HSE06 on six of the defect's structures and on the perfect cell, with the atoms held. Those are the states that were stable in r²SCAN or might become so, and the hybrid hasn't tested any other charge. The valence-band top is the perfect cell's highest level, moved by r²SCAN's step from its k-point to the true top, and the gap of 3.8 eV is HSE06's by our DFT code.", "Each charge's spin was chosen at a k-point that splits degenerate levels, and in PBEsol unless another came close there, so a higher one may be the true one. Only its likeliest places were calculated, so a lower one may have been missed. Only the nearest neighbours are listed, so longer bonds may be left out.", "The remaining notes are on the crystal's structure and ground state.", "The gap in r²SCAN is typically 20 to 30% too narrow, by our tests."], "caution": "Some of these results are doubtful; see the notes after them.", "structure": {"cell": {"a": 4.804, "b": 4.866, "c": 5.04, "beta": 99.87}, "sites": [["Ti", "4e", 0.223, 0.0545, 0.2855], ["O", "4e", 0.0537, 0.742, 0.5366], ["O", "4e", 0.4365, 0.1777, 0.6477]], "relaxed_in": "r²SCAN", "starting_structure": "a calculated one from the Materials Project"}, "values": {"host_band_gap_eV": 3.84, "stable_charges": [2, 1, 0, -2], "transition_levels": [{"charges": "+2/+1", "above_valence_band_eV": 1.02, "below_conduction_band_eV": 2.82}, {"charges": "+1/0", "above_valence_band_eV": 1.24, "below_conduction_band_eV": 2.59}, {"charges": "0/-2", "above_valence_band_eV": 2.33, "below_conduction_band_eV": 1.51}]}, "ground_state": {"method": "r²SCAN", "program": "our DFT code", "energy_above_hull_meV_per_atom": 41, "magnetic_order": "none"}, "notes_on_the_results": {"notes": ["As the Fermi level rises through the gap, the defect's charge goes from +2 to +1, then 0, then −2. (+2/+1) lies 1.02 eV above the valence-band top and 2.82 eV below the conduction-band bottom. (+1/0) lies 1.24 eV above the valence-band top and 2.59 eV below the conduction-band bottom. (0/−2) lies 2.33 eV above the valence-band top and 1.51 eV below the conduction-band bottom. It takes more than one electron at once (negative U), and there the charge −1 lies 0.51 eV higher.", "Counting from the valence-band top, the study from r²SCAN's energies, in the same gap, has (+2/+1) at 0.85 eV; (+1/0) at 1.26 eV; (0/−2) at 2.12 eV.", "At a charge of −2, it has 3 Ti at 1.92 to 2.05 Å and 3 O at 2.20 to 2.34 Å, and one O atom has moved 0.8 Å away from it. At a charge of 0, it has 1 O at 1.46 Å. At a charge of +1, with one unpaired electron and 70% of the atoms' spin on two O, it has 1 O at 1.41 Å. At a charge of +2, it has 2 O at 1.46 to 1.53 Å.", "At a charge of +2, HSE06 leaves a force of 1.6 eV/Å, net of any in the perfect cell, on an atom, so that state might gain up to some tenths of an eV by relaxing.", "The charge +1 is stable by only 0.11 eV, which is within this method's error, so it may not be stable at all. In such a compound of Ti, HSE06's gap may be too wide as well as too narrow, and the levels' depths err with it.", "The remaining notes are on the crystal's structure and ground state.", "The crystal lies 41 meV per atom above another structure of this formula, a measured one (COD 7206075) in space group I4_1/amd.", "Another structure of this formula, a measured one (COD 9001681) in space group P4_2/mnm, lies 27 meV per atom below the crystal."], "on_the_method": {"known_error": "This sort of defect wasn't checked systematically, but donors' levels deeper than 0.1 eV were 0.3 eV from measured ones on average, and anion vacancies' 0.5 eV."}}, "run_times": {"this_property": ["Our DFT code, r²SCAN single point (12 atoms, 90 k-points): 7 s on 4 vCPUs (AMD EPYC).", "Our DFT code, HSE06 single point with band energies (12 atoms, 90 k-points, bands at 5 k-points): 59 s on 16 vCPUs (AMD EPYC).", "Our DFT code, r²SCAN single point with band energies (12 atoms, 160 k-points, bands at 4 k-points): 10 s on 4 vCPUs (AMD EPYC).", "Our DFT code, r²SCAN DFPT Γ-point phonons, permittivity and Born charges with their ground state (12 atoms, 126 k-points, further k-points of its own for the field's response): 22 s on 16 vCPUs (AMD EPYC).", "pydefect, finite-size charge corrections, 31 runs: 2 to 4 s each on 4 vCPUs (AMD EPYC), summing to 78 s.", "Its runs, timed or not, include those on the perfect crystal, and the semilocal search for the defect's structures."]}}